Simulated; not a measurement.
{"material": "TaRu on InGaAs₂(001)", "family": "metallic compounds on III–V and II–VI semiconductors", "design": {"semiconductor": "InGaAs2", "face": "(001)", "contact": "TaRu"}, "name": "TaRu on InGaAs₂(001)", "semiconductor": "InGaAs2", "semiconductor_face": "(001)", "contact": "TaRu", "contact_structure": "relaxed from COD 1523017", "contact_space_group": "P4/mmm", "spin": "none, so any magnetic order is left out", "terminating_element": null, "segregated_element": null, "method": "Periodic cells of alternating semiconductor and contact, each with two interfaces and its own orientation of the contact, which takes the strain. The learned potential PET-MAD chose each cell's endings and arrangement. Our DFT code then relaxed all but the semiconductor's middle in r²SCAN (PAW, 480 eV). A barrier joins r²SCAN's Fermi level to the bulk's HSE06 band edges through the electrostatic potential in that middle, with spin–orbit coupling in the valence edge. It and the interface energy are means of the cell's two interfaces. The interface energy is against the bulk semiconductor and the strained contact, whose strain energy is the learned potential's, at the chemical potentials given, which are in the middle of any range that is left free, and against the pure element for any added atoms. That with no reservoir has each cell at the potentials that favour it least, of those that the two crystals allow with the difference between the two mixed elements held as given. A relaxation has settled once its forces are under 0.12 eV/Å and the next step promises under 0.03 eV, or once they are under 0.35 eV/Å and two steps have gained under 0.03 eV.", "check_against_measurements": {"summary": "This method failed its comparison with measurements on such contacts. Against 47 published barriers of cleanly laid contacts on III–V crystals, nearly all pure metals and two on an antimony-covered face, it was 0.30 eV off (root mean square), and 0.19 eV too low on average. The difference between two contacts on one crystal was 0.22 eV off, which is worse than the 0.17 eV of predicting none, though the difference between two semiconductors under one metal did beat that. These compounds, the ordered alloys and interface energies are unchecked. So these values are this method's, and aren't known to be a real contact's.", "properties": {}}, "notes": ["arsenic's chemical potential is against its layers as r²SCAN relaxed them, which lie much further apart than in grey arsenic", "every interface is clean and at 0 K; the search lets the outer 3 to 4 Å of each crystal mix, which for a reactive metal can take up most or all of the contact, as that may be only 11 Å thick", "the search is short and can miss the lowest arrangement, and the barriers have no image lowering or band bending", "the k-mesh is shifted to leave out the zone's centre, so states at a band's very edge aren't sampled; a negative barrier means that the Fermi level lies in the band, and its size is rough", "VASP supplied the band edges' small steps from the k-mesh to the true extrema, and the spin–orbit shift", "the two mixed elements' chemical potentials differ as the energies of formation of InAs and GaAs do, or as nearly as the contact allows", "InGaAs₂ is an ordered crystal, which stands for the alloy with equal parts"], "caution": "Some of these results are doubtful; see the notes after them.", "electron_barrier_eV": -0.02, "hole_barrier_eV": 0.54, "hse06_band_gap_eV": 0.52, "interface_energy_J_per_m2": 0.63, "interface_energy_with_no_reservoir_J_per_m2": 0.93, "values_are": "means over the cells", "cells_without_a_result": 0, "barrier_standard_error_eV": 0.09, "barrier_standard_error_is": "from the difference between a cell's two interfaces", "chemical_potentials_against_the_elements_eV": {"In": -0.36, "Ga": -0.49, "As": -0.36, "Ta": -0.35, "Ru": -0.35}, "cells": [{"contact_face": "(100)", "contact_strains_percent": [2.1, -1.7], "area_angstrom2": 103.5, "formula": "As54Ga24In25Ru50Ta41", "electron_barrier_eV": 0.07, "hole_barrier_eV": 0.45, "interface_energy_J_per_m2": 0.51, "rough_electron_barriers_at_the_semiconductors_upper_and_lower_faces_from_the_field_in_its_middle_eV": [-0.12, 0.26], "k_mesh": [4, 2, 1], "largest_force_eV_per_angstrom": 0.116, "relaxation_settled": true, "thickest_mixed_layer_angstrom": 1.3, "contact_atoms": 91, "contact_atoms_over_3.6_angstrom_from_the_semiconductors": 50, "structure_from_the_learned_potential": {"lattice_angstrom": [[4.154, 8.308, 0.0], [-8.308, 8.308, 0.0], [-0.102, -5.165, 38.427]], "species": ["Ru", "Ru", "Ru", "Ru", "Ru", "Ru", "Ru", "Ru", "Ru", "Ru", "Ta", "Ta", "Ta", "Ta", "Ta", "Ta", "Ta", "Ta", "Ta", "Ta", "Ru", "Ru", "Ru", "Ru", "Ru", "Ru", "Ru", "Ru", "Ru", "Ru", "As", "As", "As", "As", "As", "In", "In", "In", "In", "Ta", "In", "In", "As", "As", "As", "As", "As", "As", "Ga", "Ga", "Ga", "Ga", "Ga", "Ga", "As", "As", "As", "As", "As", "As", "In", "In", "In", "In", "In", "In", "As", "As", "As", "As", "As", "As", "Ga", "Ga", "Ga", "Ga", "Ga", "Ga", "As", "As", "As", "As", "As", "As", "In", "In", "In", "In", "In", "In", "As", "As", "As", "As", "As", "As", "Ga", "Ga", "Ga", "Ga", "Ga", "Ga", "As", "As", "As", "As", "As", "As", "In", "In", "In", "In", "In", "In", "As", "As", "As", "As", "As", "As", "Ga", "Ga", "Ga", "Ga", "Ga", "In", "As", "Ga", "As", "As", "As", "As", "As", "As", "Ru", "Ru", "Ru", "Ru", "Ru", "Ru", "Ru", "Ru", "Ru", "Ru", "Ta", "Ta", "Ta", "Ta", "Ta", "Ta", "Ta", "Ta", "Ta", "Ta", "Ru", "Ru", "Ru", "Ru", "Ru", "Ru", "Ru", "Ru", "Ru", "Ru", "Ta", "Ta", "Ta", "Ta", "Ta", "Ta", "Ta", "Ta", "Ta", "Ta", "Ru", "Ru", "Ru", "Ru", "Ru", "Ru", "Ru", "Ru", "Ru", "Ru", "Ta", "Ta", "Ta", "Ta", "Ta", "Ta", "Ta", "Ta", "Ta", "Ta"], "cartesian_positions_angstrom": [[-0.173, 11.767, -15.887], [-1.521, 4.747, -15.892], [-5.256, 7.166, -15.841], [0.603, 8.688, -15.782], [-2.326, 7.833, -15.826], [-3.084, 10.892, -15.855], [1.367, 5.706, -15.831], [-0.598, 1.103, -15.706], [-4.022, 14.79, -15.781], [-5.998, 10.143, -15.764], [-5.087, 12.452, -14.598], [-2.186, 13.154, -14.623], [0.34, 3.414, -14.44], [-3.429, 5.684, -14.394], [1.596, 10.754, -14.203], [-0.444, 6.666, -14.168], [-1.36, 9.853, -14.086], [-4.248, 9.05, -14.062], [2.548, 7.507, -13.949], [-7.064, 8.288, -13.871], [-0.301, 11.986, -12.96], [-3.226, 11.367, -12.986], [-5.26, 6.579, -12.934], [-1.524, 4.564, -12.898], [-3.926, 14.202, -12.908], [-0.688, 1.616, -12.801], [-2.39, 7.665, -12.863], [-6.149, 10.735, -12.861], [0.541, 8.748, -12.797], [1.43, 5.31, -12.88], [-5.127, 8.695, -11.641], [0.276, 3.508, -11.459], [-2.036, 12.91, -11.479], [-5.025, 12.442, -11.496], [3.874, 7.916, -11.428], [-0.569, 6.77, -11.072], [-3.339, 5.6, -11.034], [1.56, 10.647, -10.916], [-1.9, 9.813, -10.872], [-6.411, 6.817, -10.424], [2.214, 6.259, -9.987], [-6.27, 10.324, -9.677], [-0.104, 10.389, -8.834], [-4.475, 6.3, -8.698], [-3.866, 10.393, -8.73], [-0.33, 2.009, -8.664], [-0.032, 6.228, -8.572], [-3.929, 14.516, -8.522], [-0.092, 12.467, -7.39], [-4.075, 8.37, -7.315], [-4.085, 12.396, -7.248], [0.015, 0.024, -7.211], [-0.054, 4.038, -7.276], [0.032, 8.372, -7.334], [-2.051, 12.449, -5.885], [-6.17, 8.323, -5.92], [2.076, 4.144, -5.951], [2.069, 8.312, -5.907], [-2.156, 4.162, -5.964], [-2.03, 8.31, -5.932], [-2.077, 10.385, -4.323], [-2.077, 14.54, -4.323], [-6.231, 10.385, -4.323], [2.077, 6.231, -4.323], [2.077, 10.385, -4.323], [-2.077, 6.231, -4.323], [0.0, 10.385, -2.726], [-4.154, 6.231, -2.726], [-4.154, 10.385, -2.726], [-4.154, 14.54, -2.726], [0.0, 2.077, -2.726], [0.0, 6.231, -2.726], [0.0, 12.462, -1.363], [-4.154, 8.308, -1.363], [-4.154, 12.462, -1.363], [0.0, 0.0, -1.363], [0.0, 4.154, -1.363], [0.0, 8.308, -1.363], [-2.077, 12.462, 0.0], [-6.231, 8.308, 0.0], [2.077, 4.154, 0.0], [2.077, 8.308, 0.0], [-2.077, 4.154, 0.0], [-2.077, 8.308, 0.0], [-2.077, 10.385, 1.597], [-2.077, 14.54, 1.597], [-6.231, 10.385, 1.597], [2.077, 6.231, 1.597], [2.077, 10.385, 1.597], [-2.077, 6.231, 1.597], [0.0, 10.385, 3.195], [-4.154, 6.231, 3.195], [-4.154, 10.385, 3.195], [-4.154, 14.54, 3.195], [0.0, 2.077, 3.195], [0.0, 6.231, 3.195], [0.0, 12.462, 4.557], [-4.154, 8.308, 4.557], [-4.154, 12.462, 4.557], [0.0, 0.0, 4.557], [0.0, 4.154, 4.557], [0.0, 8.308, 4.557], [-2.102, 12.539, 5.905], [-6.266, 8.319, 5.998], [2.092, 4.156, 5.997], [2.124, 8.248, 5.986], [-2.062, 4.065, 5.876], [-2.087, 8.329, 5.872], [-2.082, 6.188, 7.321], [-2.149, 10.435, 7.398], [-2.01, 2.038, 7.538], [-2.18, 14.547, 7.614], [-6.279, 10.397, 7.623], [2.238, 6.2, 7.676], [-0.051, 10.461, 8.946], [-0.062, 6.322, 8.956], [-4.098, 6.083, 8.968], [-4.114, 10.325, 9.118], [-0.054, 2.288, 9.296], [-4.06, 14.353, 9.488], [-0.275, 8.388, 10.158], [-3.914, 8.161, 10.187], [0.014, 12.404, 10.414], [-0.326, 4.45, 10.475], [-3.904, 12.214, 10.77], [-0.243, 1.261, 11.755], [-2.326, 4.429, 12.022], [-3.89, 15.002, 11.991], [-1.748, 11.89, 12.051], [-2.082, 8.166, 12.096], [0.933, 8.907, 12.214], [-5.088, 7.403, 12.212], [1.112, 5.398, 12.3], [-5.377, 10.779, 12.318], [-4.917, 13.085, 13.368], [-3.118, 6.379, 13.556], [-1.035, 9.92, 13.562], [-1.943, 13.912, 13.522], [-2.226, 2.41, 13.532], [0.784, 3.201, 13.496], [-0.21, 7.159, 13.648], [-3.937, 9.135, 13.676], [2.669, 7.762, 13.667], [-6.816, 8.486, 13.685], [-0.016, 12.303, 14.554], [-2.901, 11.551, 14.563], [-1.283, 4.747, 14.563], [1.56, 5.624, 14.899], [-5.716, 10.636, 14.946], [-3.725, 14.83, 15.025], [-0.443, 1.43, 15.002], [-2.061, 8.141, 15.272], [-4.951, 7.336, 15.287], [0.808, 8.951, 15.264], [-1.134, 10.48, 16.417], [-3.071, 5.813, 16.429], [-1.867, 13.394, 16.426], [-4.784, 12.725, 16.438], [-2.343, 2.909, 16.41], [0.585, 3.556, 16.46], [-0.188, 6.597, 16.544], [-3.986, 9.631, 16.576], [2.746, 7.451, 16.622], [-6.92, 8.769, 16.629], [-0.753, 1.406, 17.983], [-3.463, 14.865, 18.123], [-2.974, 11.54, 17.939], [-0.042, 12.286, 17.904], [0.641, 8.867, 18.077], [1.718, 5.572, 18.044], [-5.933, 10.699, 18.026], [-4.849, 7.387, 18.197], [-2.103, 8.124, 18.138], [-1.258, 4.728, 17.932], [0.548, 3.547, 19.56], [-7.0, 8.843, 19.576], [-1.844, 13.35, 19.56], [-3.094, 5.765, 19.533], [-2.412, 2.837, 19.515], [2.742, 7.473, 19.581], [-4.781, 12.736, 19.583], [-4.084, 9.705, 19.58], [-1.182, 10.427, 19.519], [-0.172, 6.535, 19.565], [-0.685, 1.457, 20.997], [-3.546, 14.862, 21.142], [-3.016, 11.48, 21.177], [-0.08, 12.206, 21.133], [0.513, 8.845, 20.897], [1.786, 5.638, 21.219], [-5.957, 10.701, 21.173], [-4.984, 7.353, 20.987], [-2.261, 8.07, 20.914], [-1.278, 4.702, 21.127]]}, "structure_relaxed_in_r2scan": {"lattice_angstrom": [[4.154, 8.308, 0.0], [-8.308, 8.308, 0.0], [-0.013, -5.128, 38.439]], "species": ["Ru", "Ru", "Ru", "Ru", "Ru", "Ru", "Ru", "Ru", "Ru", "Ru", "Ta", "Ta", "Ta", "Ta", "Ta", "Ta", "Ta", "Ta", "Ta", "Ta", "Ru", "Ru", "Ru", "Ru", "Ru", "Ru", "Ru", "Ru", "Ru", "Ru", "As", "As", "As", "As", "As", "In", "In", "In", "In", "Ta", "In", "In", "As", "As", "As", "As", "As", "As", "Ga", "Ga", "Ga", "Ga", "Ga", "Ga", "As", "As", "As", "As", "As", "As", "In", "In", "In", "In", "In", "In", "As", "As", "As", "As", "As", "As", "Ga", "Ga", "Ga", "Ga", "Ga", "Ga", "As", "As", "As", "As", "As", "As", "In", "In", "In", "In", "In", "In", "As", "As", "As", "As", "As", "As", "Ga", "Ga", "Ga", "Ga", "Ga", "Ga", "As", "As", "As", "As", "As", "As", "In", "In", "In", "In", "In", "In", "As", "As", "As", "As", "As", "As", "Ga", "Ga", "Ga", "Ga", "Ga", "In", "As", "Ga", "As", "As", "As", "As", "As", "As", "Ru", "Ru", "Ru", "Ru", "Ru", "Ru", "Ru", "Ru", "Ru", "Ru", "Ta", "Ta", "Ta", "Ta", "Ta", "Ta", "Ta", "Ta", "Ta", "Ta", "Ru", "Ru", "Ru", "Ru", "Ru", "Ru", "Ru", "Ru", "Ru", "Ru", "Ta", "Ta", "Ta", "Ta", "Ta", "Ta", "Ta", "Ta", "Ta", "Ta", "Ru", "Ru", "Ru", "Ru", "Ru", "Ru", "Ru", "Ru", "Ru", "Ru", "Ta", "Ta", "Ta", "Ta", "Ta", "Ta", "Ta", "Ta", "Ta", "Ta"], "cartesian_positions_angstrom": [[-0.221, 11.866, -15.918], [-1.479, 4.536, -15.874], [-5.238, 7.131, -15.887], [0.565, 8.755, -15.804], [-2.338, 7.861, -15.844], [-3.122, 10.969, -15.882], [1.343, 5.726, -15.812], [-0.647, 1.302, -15.755], [-4.036, 14.83, -15.809], [-6.046, 10.284, -15.81], [-5.061, 12.53, -14.568], [-2.183, 13.176, -14.617], [0.393, 3.493, -14.323], [-3.383, 5.731, -14.442], [1.567, 10.807, -14.187], [-0.457, 6.736, -14.158], [-1.372, 9.885, -14.131], [-4.313, 9.075, -14.199], [2.56, 7.594, -14.017], [-7.091, 8.357, -13.944], [-0.336, 12.054, -13.0], [-3.204, 11.394, -12.966], [-5.261, 6.597, -12.958], [-1.522, 4.638, -12.891], [-3.875, 14.24, -12.902], [-0.66, 1.714, -12.788], [-2.476, 7.804, -12.84], [-6.091, 10.808, -12.81], [0.538, 8.775, -12.869], [1.466, 5.387, -12.821], [-5.08, 8.688, -11.693], [0.253, 3.604, -11.388], [-2.017, 12.955, -11.484], [-4.946, 12.488, -11.439], [4.028, 8.008, -11.472], [-0.582, 6.806, -11.104], [-3.332, 5.602, -11.056], [1.554, 10.561, -10.901], [-2.054, 9.815, -10.751], [-6.37, 6.818, -10.392], [2.193, 6.34, -10.072], [-6.257, 10.413, -9.756], [-0.118, 10.388, -8.832], [-4.443, 6.279, -8.696], [-3.911, 10.377, -8.644], [-0.306, 2.009, -8.638], [-0.032, 6.243, -8.579], [-3.982, 14.538, -8.55], [-0.101, 12.444, -7.38], [-4.072, 8.335, -7.28], [-4.103, 12.432, -7.244], [0.02, 0.03, -7.205], [-0.061, 4.057, -7.279], [0.05, 8.366, -7.334], [-2.065, 12.459, -5.882], [-6.169, 8.315, -5.909], [2.061, 4.149, -5.943], [2.075, 8.307, -5.893], [-2.165, 4.16, -5.956], [-2.01, 8.308, -5.918], [-2.077, 10.385, -4.323], [-2.077, 14.54, -4.323], [-6.231, 10.385, -4.323], [2.077, 6.231, -4.323], [2.077, 10.385, -4.323], [-2.077, 6.231, -4.323], [0.0, 10.385, -2.726], [-4.154, 6.231, -2.726], [-4.154, 10.385, -2.726], [-4.154, 14.54, -2.726], [0.0, 2.077, -2.726], [0.0, 6.231, -2.726], [0.0, 12.462, -1.363], [-4.154, 8.308, -1.363], [-4.154, 12.462, -1.363], [0.0, 0.0, -1.363], [0.0, 4.154, -1.363], [0.0, 8.308, -1.363], [-2.077, 12.462, 0.0], [-6.231, 8.308, 0.0], [2.077, 4.154, 0.0], [2.077, 8.308, 0.0], [-2.077, 4.154, 0.0], [-2.077, 8.308, 0.0], [-2.077, 10.385, 1.597], [-2.077, 14.54, 1.597], [-6.231, 10.385, 1.597], [2.077, 6.231, 1.597], [2.077, 10.385, 1.597], [-2.077, 6.231, 1.597], [0.0, 10.385, 3.195], [-4.154, 6.231, 3.195], [-4.154, 10.385, 3.195], [-4.154, 14.54, 3.195], [0.0, 2.077, 3.195], [0.0, 6.231, 3.195], [0.0, 12.462, 4.557], [-4.154, 8.308, 4.557], [-4.154, 12.462, 4.557], [0.0, 0.0, 4.557], [0.0, 4.154, 4.557], [0.0, 8.308, 4.557], [-2.099, 12.55, 5.893], [-6.266, 8.318, 5.976], [2.087, 4.165, 5.975], [2.12, 8.253, 5.974], [-2.063, 4.071, 5.87], [-2.082, 8.32, 5.86], [-2.047, 6.192, 7.334], [-2.156, 10.432, 7.372], [-2.027, 2.044, 7.543], [-2.162, 14.555, 7.616], [-6.328, 10.402, 7.599], [2.267, 6.199, 7.664], [-0.08, 10.478, 8.938], [-0.013, 6.34, 8.959], [-4.072, 6.109, 8.963], [-4.151, 10.313, 9.058], [-0.083, 2.314, 9.318], [-4.041, 14.375, 9.501], [-0.225, 8.405, 10.183], [-3.951, 8.192, 10.212], [-0.005, 12.43, 10.435], [-0.386, 4.485, 10.503], [-3.84, 12.186, 10.684], [-0.23, 1.279, 11.766], [-2.353, 4.512, 12.013], [-3.876, 15.091, 12.007], [-1.772, 11.911, 12.035], [-2.074, 8.22, 12.021], [0.963, 8.996, 12.196], [-5.129, 7.408, 12.184], [1.073, 5.44, 12.333], [-5.28, 10.882, 12.343], [-4.96, 13.219, 13.337], [-3.09, 6.472, 13.533], [-1.046, 9.938, 13.548], [-1.926, 13.923, 13.551], [-2.238, 2.505, 13.552], [0.847, 3.187, 13.433], [-0.197, 7.219, 13.621], [-3.927, 9.19, 13.643], [2.666, 7.88, 13.684], [-6.791, 8.5, 13.691], [-0.003, 12.358, 14.651], [-2.878, 11.615, 14.618], [-1.273, 4.807, 14.6], [1.584, 5.7, 14.936], [-5.701, 10.678, 14.976], [-3.758, 14.874, 15.001], [-0.404, 1.521, 14.986], [-2.046, 8.196, 15.261], [-4.929, 7.397, 15.234], [0.821, 9.002, 15.256], [-1.12, 10.543, 16.433], [-3.056, 5.884, 16.438], [-1.878, 13.554, 16.483], [-4.768, 12.762, 16.453], [-2.294, 2.902, 16.447], [0.623, 3.604, 16.454], [-0.176, 6.692, 16.549], [-3.97, 9.642, 16.585], [2.745, 7.542, 16.637], [-6.896, 8.767, 16.632], [-0.66, 1.478, 18.016], [-3.532, 14.885, 18.109], [-2.946, 11.579, 17.954], [-0.016, 12.348, 17.916], [0.699, 8.92, 18.1], [1.733, 5.622, 18.025], [-5.91, 10.735, 18.035], [-4.861, 7.456, 18.23], [-2.076, 8.198, 18.14], [-1.235, 4.796, 17.927], [0.582, 3.6, 19.561], [-6.953, 8.894, 19.607], [-1.849, 13.451, 19.558], [-3.069, 5.861, 19.524], [-2.35, 2.877, 19.523], [2.755, 7.524, 19.599], [-4.767, 12.779, 19.587], [-4.047, 9.764, 19.583], [-1.142, 10.476, 19.522], [-0.156, 6.608, 19.545], [-0.618, 1.5, 21.067], [-3.494, 14.922, 21.125], [-2.95, 11.541, 21.194], [-0.041, 12.288, 21.096], [0.655, 8.9, 20.859], [1.736, 5.655, 21.143], [-5.907, 10.764, 21.19], [-4.933, 7.44, 20.997], [-2.193, 8.14, 20.876], [-1.261, 4.784, 21.119]]}}, {"contact_face": "(111)", "contact_strains_percent": [3.5, -3.6], "area_angstrom2": 69.0, "formula": "As36Ga16In16Ru32Ta28", "electron_barrier_eV": -0.14, "hole_barrier_eV": 0.66, "interface_energy_J_per_m2": 0.64, "rough_electron_barriers_at_the_semiconductors_upper_and_lower_faces_from_the_field_in_its_middle_eV": [-0.02, -0.26], "k_mesh": [4, 4, 1], "largest_force_eV_per_angstrom": 0.106, "relaxation_settled": true, "thickest_mixed_layer_angstrom": 0.0, "contact_atoms": 60, "contact_atoms_over_3.6_angstrom_from_the_semiconductors": 36, "structure_from_the_learned_potential": {"lattice_angstrom": [[8.308, 0.0, 0.0], [0.0, 8.308, 0.0], [3.159, 2.047, 38.476]], "species": ["Ta", "Ta", "Ta", "Ta", "Ru", "Ru", "Ru", "Ru", "Ta", "Ta", "Ta", "Ta", "Ru", "Ru", "Ru", "Ru", "As", "As", "As", "As", "In", "In", "In", "In", "As", "As", "As", "As", "Ga", "Ga", "Ga", "Ga", "As", "As", "As", "As", "In", "In", "In", "In", "As", "As", "As", "As", "Ga", "Ga", "Ga", "Ga", "As", "As", "As", "As", "In", "In", "In", "In", "As", "As", "As", "As", "Ga", "Ga", "Ga", "Ga", "As", "As", "As", "As", "In", "In", "In", "In", "As", "As", "As", "As", "Ga", "Ga", "Ga", "Ga", "As", "As", "As", "As", "Ru", "Ru", "Ru", "Ru", "Ta", "Ta", "Ta", "Ta", "Ru", "Ru", "Ru", "Ru", "Ta", "Ta", "Ta", "Ta", "Ru", "Ru", "Ru", "Ru", "Ta", "Ta", "Ta", "Ta", "Ru", "Ru", "Ru", "Ru", "Ta", "Ta", "Ta", "Ta", "Ru", "Ru", "Ru", "Ru", "Ta", "Ta", "Ta", "Ta", "Ru", "Ru", "Ru", "Ru"], "cartesian_positions_angstrom": [[6.61, 1.287, -15.621], [2.411, 3.349, -15.631], [2.454, 7.077, -15.62], [6.565, 5.01, -15.632], [1.135, 1.058, -14.823], [0.745, 5.219, -14.591], [4.905, 3.146, -14.592], [5.287, 7.312, -14.828], [7.753, 2.976, -13.663], [7.712, 7.406, -13.725], [3.56, 0.948, -13.722], [3.598, 5.381, -13.666], [6.412, 5.214, -13.014], [6.072, 1.095, -12.852], [1.923, 7.273, -12.852], [2.276, 3.162, -13.016], [0.642, 5.026, -12.128], [0.527, 1.035, -12.276], [4.8, 3.329, -12.124], [4.708, 7.315, -12.272], [2.138, 6.603, -10.247], [2.177, 2.337, -10.374], [6.288, 1.742, -10.242], [6.331, 5.979, -10.359], [0.021, 6.38, -8.662], [0.067, 2.218, -8.707], [4.217, 6.1, -8.704], [4.168, 1.94, -8.665], [0.008, 0.128, -7.283], [8.306, 4.263, -7.292], [4.162, -0.116, -7.283], [4.15, 4.053, -7.291], [6.238, 8.317, -5.93], [6.23, 4.156, -5.936], [2.084, -0.009, -5.93], [2.074, 4.153, -5.935], [6.231, 6.231, -4.323], [6.231, 2.077, -4.323], [2.077, 6.231, -4.323], [2.077, 2.077, -4.323], [0.0, 6.231, -2.726], [8.308, 2.077, -2.726], [4.154, 6.231, -2.726], [4.154, 2.077, -2.726], [0.0, 0.0, -1.363], [8.308, 4.154, -1.363], [4.154, 0.0, -1.363], [4.154, 4.154, -1.363], [6.231, 8.308, 0.0], [6.231, 4.154, 0.0], [2.077, 0.0, 0.0], [2.077, 4.154, 0.0], [6.231, 6.231, 1.597], [6.231, 2.077, 1.597], [2.077, 6.231, 1.597], [2.077, 2.077, 1.597], [0.0, 6.231, 3.195], [8.308, 2.077, 3.195], [4.154, 6.231, 3.195], [4.154, 2.077, 3.195], [0.0, 0.0, 4.557], [8.308, 4.154, 4.557], [4.154, 0.0, 4.557], [4.154, 4.154, 4.557], [6.231, 8.295, 5.932], [6.232, 4.136, 5.93], [2.078, 0.006, 5.932], [2.077, 4.158, 5.934], [6.168, 2.056, 7.537], [6.286, 6.212, 7.532], [2.014, 2.086, 7.538], [2.13, 6.238, 7.535], [4.212, 5.768, 9.113], [0.055, 6.674, 9.118], [8.233, 2.492, 9.127], [4.08, 1.643, 9.125], [4.226, 7.794, 10.477], [0.067, 4.647, 10.483], [4.25, 3.608, 10.597], [0.097, 0.526, 10.598], [2.089, 3.235, 11.966], [6.248, 0.912, 11.966], [2.3, 7.158, 12.01], [6.444, 5.3, 12.01], [5.476, 3.118, 12.802], [1.323, 1.027, 12.804], [5.054, 7.237, 12.928], [0.901, 5.217, 12.929], [3.658, 4.954, 13.482], [7.815, 7.503, 13.486], [3.766, 1.209, 13.585], [7.921, 2.94, 13.582], [6.638, 5.209, 14.478], [2.485, 7.246, 14.479], [6.257, 1.021, 14.707], [2.102, 3.123, 14.709], [4.913, 3.34, 15.463], [0.76, 0.807, 15.465], [0.774, 5.41, 15.489], [4.928, 7.044, 15.489], [7.443, 7.26, 16.509], [3.666, 1.042, 16.234], [7.82, 3.103, 16.232], [3.292, 5.194, 16.507], [1.991, 2.906, 17.317], [6.158, 4.995, 17.339], [2.003, 7.458, 17.339], [6.144, 1.241, 17.317], [0.327, 1.036, 18.35], [4.479, 3.111, 18.351], [0.704, 5.177, 18.141], [4.859, 7.277, 18.14], [3.188, 5.385, 19.17], [7.343, 7.07, 19.171], [3.191, 0.849, 19.167], [7.345, 3.298, 19.167], [1.905, 3.114, 19.998], [5.673, 5.182, 20.204], [1.518, 7.275, 20.206], [6.058, 1.033, 20.0], [4.374, 7.461, 20.996], [0.228, 1.246, 21.02], [4.384, 2.903, 21.021], [0.219, 4.994, 20.998], [3.091, 5.194, 21.85], [7.245, 7.264, 21.851], [2.716, 1.034, 22.102], [6.867, 3.116, 22.104]]}, "structure_relaxed_in_r2scan": {"lattice_angstrom": [[8.308, 0.0, 0.0], [0.0, 8.308, 0.0], [3.108, 2.048, 38.43]], "species": ["Ta", "Ta", "Ta", "Ta", "Ru", "Ru", "Ru", "Ru", "Ta", "Ta", "Ta", "Ta", "Ru", "Ru", "Ru", "Ru", "As", "As", "As", "As", "In", "In", "In", "In", "As", "As", "As", "As", "Ga", "Ga", "Ga", "Ga", "As", "As", "As", "As", "In", "In", "In", "In", "As", "As", "As", "As", "Ga", "Ga", "Ga", "Ga", "As", "As", "As", "As", "In", "In", "In", "In", "As", "As", "As", "As", "Ga", "Ga", "Ga", "Ga", "As", "As", "As", "As", "In", "In", "In", "In", "As", "As", "As", "As", "Ga", "Ga", "Ga", "Ga", "As", "As", "As", "As", "Ru", "Ru", "Ru", "Ru", "Ta", "Ta", "Ta", "Ta", "Ru", "Ru", "Ru", "Ru", "Ta", "Ta", "Ta", "Ta", "Ru", "Ru", "Ru", "Ru", "Ta", "Ta", "Ta", "Ta", "Ru", "Ru", "Ru", "Ru", "Ta", "Ta", "Ta", "Ta", "Ru", "Ru", "Ru", "Ru", "Ta", "Ta", "Ta", "Ta", "Ru", "Ru", "Ru", "Ru"], "cartesian_positions_angstrom": [[6.591, 1.236, -15.69], [2.488, 3.304, -15.67], [2.439, 7.127, -15.688], [6.64, 5.058, -15.672], [1.144, 1.058, -14.82], [0.831, 5.235, -14.595], [4.983, 3.127, -14.59], [5.294, 7.304, -14.819], [7.861, 3.002, -13.813], [7.777, 7.427, -13.744], [3.625, 0.931, -13.74], [3.708, 5.363, -13.805], [6.477, 5.235, -13.018], [6.127, 1.077, -12.883], [1.966, 7.286, -12.882], [2.326, 3.126, -13.013], [0.697, 5.014, -12.144], [0.788, 1.095, -12.3], [4.861, 3.343, -12.137], [4.964, 7.269, -12.29], [2.088, 6.622, -10.287], [2.153, 2.491, -10.321], [6.242, 1.716, -10.283], [6.297, 5.831, -10.317], [0.003, 6.328, -8.66], [0.021, 2.207, -8.71], [4.167, 6.103, -8.71], [4.157, 1.981, -8.657], [-0.034, 0.1, -7.306], [8.28, 4.236, -7.284], [4.121, -0.102, -7.305], [4.125, 4.073, -7.282], [6.204, 8.319, -5.936], [6.208, 4.158, -5.923], [2.05, -0.01, -5.936], [2.053, 4.15, -5.922], [6.231, 6.231, -4.323], [6.231, 2.077, -4.323], [2.077, 6.231, -4.323], [2.077, 2.077, -4.323], [0.0, 6.231, -2.726], [8.308, 2.077, -2.726], [4.154, 6.231, -2.726], [4.154, 2.077, -2.726], [0.0, 0.0, -1.363], [8.308, 4.154, -1.363], [4.154, 0.0, -1.363], [4.154, 4.154, -1.363], [6.231, 8.308, 0.0], [6.231, 4.154, 0.0], [2.077, 0.0, 0.0], [2.077, 4.154, 0.0], [6.231, 6.231, 1.597], [6.231, 2.077, 1.597], [2.077, 6.231, 1.597], [2.077, 2.077, 1.597], [0.0, 6.231, 3.195], [8.308, 2.077, 3.195], [4.154, 6.231, 3.195], [4.154, 2.077, 3.195], [0.0, 0.0, 4.557], [8.308, 4.154, 4.557], [4.154, 0.0, 4.557], [4.154, 4.154, 4.557], [6.228, 8.31, 5.927], [6.23, 4.15, 5.927], [2.075, 0.003, 5.927], [2.074, 4.15, 5.928], [6.18, 2.074, 7.554], [6.251, 6.23, 7.541], [2.025, 2.079, 7.555], [2.097, 6.23, 7.541], [4.175, 5.756, 9.12], [0.021, 6.704, 9.12], [8.246, 2.517, 9.144], [4.092, 1.634, 9.143], [4.191, 7.76, 10.529], [0.037, 4.7, 10.529], [4.26, 3.597, 10.629], [0.107, 0.554, 10.629], [2.062, 3.221, 11.981], [6.216, 0.929, 11.981], [2.202, 7.161, 11.991], [6.356, 5.298, 11.991], [5.457, 3.114, 12.819], [1.302, 1.036, 12.819], [5.095, 7.236, 12.918], [0.941, 5.222, 12.918], [3.655, 5.046, 13.591], [7.809, 7.412, 13.59], [3.766, 1.189, 13.602], [7.92, 2.961, 13.603], [6.625, 5.19, 14.455], [2.47, 7.269, 14.456], [6.324, 1.044, 14.625], [2.17, 3.107, 14.624], [5.012, 3.275, 15.516], [0.857, 0.875, 15.516], [0.799, 5.35, 15.514], [4.954, 7.108, 15.515], [7.508, 7.279, 16.387], [3.694, 1.037, 16.211], [7.848, 3.113, 16.211], [3.353, 5.18, 16.386], [2.031, 2.956, 17.332], [6.226, 5.05, 17.345], [2.072, 7.41, 17.344], [6.186, 1.194, 17.333], [0.399, 1.024, 18.285], [4.554, 3.127, 18.285], [0.703, 5.178, 18.11], [4.857, 7.281, 18.11], [3.214, 5.362, 19.133], [7.369, 7.095, 19.133], [3.208, 0.899, 19.136], [7.362, 3.252, 19.138], [1.868, 3.13, 19.982], [5.719, 5.176, 20.163], [1.565, 7.283, 20.161], [6.023, 1.021, 19.983], [4.349, 7.408, 20.928], [0.242, 1.199, 20.934], [4.395, 2.951, 20.934], [0.195, 5.051, 20.929], [3.07, 5.184, 21.866], [7.223, 7.275, 21.868], [2.732, 1.032, 22.065], [6.886, 3.118, 22.066]]}}, {"contact_face": "(101)", "contact_strains_percent": [2.0, 1.6], "area_angstrom2": 86.3, "formula": "As45Ga20In22Ru36Ta36", "electron_barrier_eV": -0.13, "hole_barrier_eV": 0.64, "interface_energy_J_per_m2": 0.63, "k_mesh": [4, 4, 1], "largest_force_eV_per_angstrom": 0.102, "relaxation_settled": true, "thickest_mixed_layer_angstrom": 0.0, "contact_atoms": 72, "contact_atoms_over_3.6_angstrom_from_the_semiconductors": 48, "structure_from_the_learned_potential": {"lattice_angstrom": [[4.154, 8.308, 0.0], [-8.308, 4.154, 0.0], [-1.532, 0.662, 38.708]], "species": ["Ta", "Ta", "Ta", "Ta", "Ta", "Ta", "Ru", "Ru", "Ru", "Ru", "Ru", "Ru", "Ru", "Ru", "Ru", "Ru", "Ru", "Ru", "Ta", "Ta", "Ta", "Ta", "Ta", "Ta", "As", "As", "As", "As", "As", "As", "In", "In", "In", "In", "In", "As", "As", "As", "As", "As", "Ga", "Ga", "Ga", "Ga", "Ga", "As", "As", "As", "As", "As", "In", "In", "In", "In", "In", "As", "As", "As", "As", "As", "Ga", "Ga", "Ga", "Ga", "Ga", "As", "As", "As", "As", "As", "In", "In", "In", "In", "In", "As", "As", "As", "As", "As", "Ga", "Ga", "Ga", "Ga", "Ga", "As", "As", "As", "As", "As", "In", "In", "In", "In", "In", "As", "As", "As", "As", "As", "Ga", "Ga", "In", "Ga", "Ga", "In", "Ga", "As", "As", "As", "As", "Ta", "Ta", "Ta", "Ta", "Ta", "Ta", "Ru", "Ru", "Ru", "Ru", "Ru", "Ru", "Ru", "Ru", "Ru", "Ru", "Ru", "Ru", "Ta", "Ta", "Ta", "Ta", "Ta", "Ta", "Ru", "Ru", "Ru", "Ru", "Ru", "Ru", "Ta", "Ta", "Ta", "Ta", "Ta", "Ta", "Ru", "Ru", "Ru", "Ru", "Ru", "Ru", "Ta", "Ta", "Ta", "Ta", "Ta", "Ta"], "cartesian_positions_angstrom": [[-0.603, 3.825, -16.026], [-4.079, 10.743, -16.028], [-1.314, 9.377, -16.019], [1.46, 8.007, -16.018], [-3.387, 5.241, -15.991], [-6.14, 6.591, -15.988], [1.8, 5.18, -16.088], [-0.316, 1.048, -16.085], [-5.806, 3.856, -16.082], [-3.027, 2.508, -16.061], [-0.921, 6.634, -16.059], [-3.703, 7.984, -16.048], [2.756, 7.158, -14.067], [-1.884, 4.665, -14.05], [-2.619, 10.185, -14.062], [0.151, 8.859, -14.045], [0.694, 3.006, -14.033], [-4.727, 5.944, -13.994], [-7.28, 4.509, -13.695], [-4.432, 3.193, -13.657], [-5.068, 8.651, -13.677], [0.47, 5.863, -13.609], [-2.242, 7.269, -13.59], [-1.684, 1.798, -13.542], [-3.281, 8.956, -11.93], [-2.562, 3.722, -11.882], [-0.14, 7.689, -11.885], [3.335, 8.242, -11.878], [1.438, 4.096, -11.873], [-5.68, 4.536, -11.765], [-2.142, 6.197, -10.621], [1.996, 6.329, -10.364], [-1.949, 1.8, -10.22], [-2.105, 10.626, -10.25], [-6.187, 6.448, -10.039], [0.02, 10.299, -8.738], [-0.112, 6.173, -8.746], [-3.997, 6.323, -8.682], [-4.209, 10.449, -8.652], [0.014, 2.06, -8.546], [-4.116, 4.147, -7.364], [-4.109, 8.376, -7.278], [-0.018, -0.028, -7.204], [-0.007, 4.199, -7.264], [-0.046, 8.228, -7.334], [-6.191, 4.147, -5.95], [2.095, 4.159, -5.939], [2.025, 8.303, -5.928], [-2.086, 4.153, -5.934], [-2.064, 8.317, -5.915], [-2.077, 10.385, -4.323], [-6.231, 6.231, -4.323], [2.077, 6.231, -4.323], [-2.077, 2.077, -4.323], [-2.077, 6.231, -4.323], [-4.154, 2.077, -2.726], [-4.154, 6.231, -2.726], [-4.154, 10.385, -2.726], [0.0, 2.077, -2.726], [0.0, 6.231, -2.726], [-4.154, 4.154, -1.363], [-4.154, 8.308, -1.363], [0.0, 0.0, -1.363], [0.0, 4.154, -1.363], [0.0, 8.308, -1.363], [-6.231, 4.154, 0.0], [2.077, 4.154, 0.0], [2.077, 8.308, 0.0], [-2.077, 4.154, 0.0], [-2.077, 8.308, 0.0], [-2.077, 10.385, 1.597], [-6.231, 6.231, 1.597], [2.077, 6.231, 1.597], [-2.077, 2.077, 1.597], [-2.077, 6.231, 1.597], [-4.154, 2.077, 3.195], [-4.154, 6.231, 3.195], [-4.154, 10.385, 3.195], [0.0, 2.077, 3.195], [0.0, 6.231, 3.195], [-4.154, 4.154, 4.557], [-4.154, 8.308, 4.557], [0.0, 0.0, 4.557], [0.0, 4.154, 4.557], [0.0, 8.308, 4.557], [-6.258, 4.221, 5.991], [2.086, 4.128, 5.958], [2.078, 8.297, 5.91], [-2.058, 4.136, 5.888], [-2.084, 8.29, 5.942], [2.074, 6.229, 7.486], [-2.021, 2.069, 7.476], [-2.11, 6.177, 7.496], [-2.142, 10.392, 7.493], [-6.172, 6.299, 7.697], [-4.171, 2.1, 8.983], [0.008, 6.233, 9.104], [-4.231, 10.404, 9.128], [-4.027, 5.883, 9.168], [-0.078, 2.339, 9.218], [-8.203, 4.283, 10.128], [0.012, 8.389, 10.197], [-3.836, 3.766, 10.994], [-3.461, 6.554, 11.438], [-4.516, 9.675, 11.491], [0.12, 5.262, 11.502], [-1.219, 2.776, 11.527], [2.042, 8.651, 11.672], [-5.901, 7.555, 11.713], [-2.0, 8.505, 11.704], [-6.45, 3.869, 11.872], [-2.216, 4.512, 13.477], [-5.053, 5.763, 13.509], [-2.785, 10.148, 13.555], [-0.056, 8.592, 13.561], [0.613, 3.124, 13.67], [2.709, 7.185, 13.682], [-2.509, 7.171, 13.893], [-1.8, 1.692, 13.907], [-5.246, 8.699, 13.965], [-4.555, 3.09, 13.978], [0.297, 5.929, 14.04], [-7.37, 4.525, 14.083], [-1.464, 9.294, 15.949], [-3.543, 5.191, 15.947], [-0.809, 3.779, 15.961], [-6.311, 6.566, 15.993], [1.308, 7.959, 16.002], [-4.227, 10.696, 16.016], [-3.197, 2.412, 15.935], [-3.882, 7.923, 15.934], [-1.139, 6.552, 15.966], [1.653, 5.152, 16.009], [-5.953, 3.782, 16.02], [-0.468, 1.024, 16.03], [0.253, 5.861, 18.209], [-1.826, 1.714, 18.229], [-2.506, 7.248, 18.208], [-4.584, 3.078, 18.208], [-5.271, 8.616, 18.222], [-7.354, 4.467, 18.228], [-2.171, 4.475, 18.213], [-0.083, 8.635, 18.209], [-4.921, 5.856, 18.219], [-2.847, 10.0, 18.217], [0.606, 3.089, 18.224], [2.686, 7.234, 18.231], [-0.766, 3.802, 20.428], [1.299, 7.946, 20.421], [-3.538, 5.184, 20.435], [-1.465, 9.328, 20.426], [-6.306, 6.556, 20.432], [-4.23, 10.709, 20.426], [-3.196, 2.417, 20.429], [-1.11, 6.562, 20.426], [-5.954, 3.789, 20.434], [-3.885, 7.934, 20.438], [-0.425, 1.03, 20.438], [1.663, 5.166, 20.436]]}, "structure_relaxed_in_r2scan": {"lattice_angstrom": [[4.154, 8.308, 0.0], [-8.308, 4.154, 0.0], [-1.278, 1.2, 38.654]], "species": ["Ta", "Ta", "Ta", "Ta", "Ta", "Ta", "Ru", "Ru", "Ru", "Ru", "Ru", "Ru", "Ru", "Ru", "Ru", "Ru", "Ru", "Ru", "Ta", "Ta", "Ta", "Ta", "Ta", "Ta", "As", "As", "As", "As", "As", "As", "In", "In", "In", "In", "In", "As", "As", "As", "As", "As", "Ga", "Ga", "Ga", "Ga", "Ga", "As", "As", "As", "As", "As", "In", "In", "In", "In", "In", "As", "As", "As", "As", "As", "Ga", "Ga", "Ga", "Ga", "Ga", "As", "As", "As", "As", "As", "In", "In", "In", "In", "In", "As", "As", "As", "As", "As", "Ga", "Ga", "Ga", "Ga", "Ga", "As", "As", "As", "As", "As", "In", "In", "In", "In", "In", "As", "As", "As", "As", "As", "Ga", "Ga", "In", "Ga", "Ga", "In", "Ga", "As", "As", "As", "As", "Ta", "Ta", "Ta", "Ta", "Ta", "Ta", "Ru", "Ru", "Ru", "Ru", "Ru", "Ru", "Ru", "Ru", "Ru", "Ru", "Ru", "Ru", "Ta", "Ta", "Ta", "Ta", "Ta", "Ta", "Ru", "Ru", "Ru", "Ru", "Ru", "Ru", "Ta", "Ta", "Ta", "Ta", "Ta", "Ta", "Ru", "Ru", "Ru", "Ru", "Ru", "Ru", "Ta", "Ta", "Ta", "Ta", "Ta", "Ta"], "cartesian_positions_angstrom": [[-0.558, 3.841, -16.071], [-4.087, 10.65, -15.904], [-1.341, 9.25, -15.886], [1.426, 7.902, -15.909], [-3.352, 5.206, -16.044], [-6.112, 6.599, -16.026], [1.817, 5.131, -16.068], [-0.293, 1.032, -15.951], [-5.785, 3.819, -15.957], [-3.005, 2.472, -15.939], [-0.937, 6.53, -16.084], [-3.715, 7.9, -16.05], [2.731, 7.083, -13.924], [-1.861, 4.637, -14.053], [-2.566, 10.231, -13.926], [0.214, 8.918, -13.907], [0.718, 2.962, -14.029], [-4.681, 5.936, -14.019], [-7.234, 4.509, -13.668], [-4.395, 3.174, -13.632], [-5.061, 8.609, -13.673], [0.456, 5.82, -13.623], [-2.277, 7.192, -13.657], [-1.633, 1.802, -13.549], [-3.288, 8.875, -11.891], [-2.523, 3.737, -11.872], [-0.164, 7.641, -11.872], [3.4, 8.284, -11.824], [1.404, 4.035, -11.867], [-5.608, 4.603, -11.732], [-2.153, 6.185, -10.581], [1.966, 6.309, -10.445], [-1.949, 1.811, -10.219], [-2.074, 10.624, -10.299], [-6.201, 6.456, -9.983], [0.024, 10.302, -8.722], [-0.093, 6.17, -8.721], [-4.003, 6.33, -8.627], [-4.212, 10.438, -8.703], [-0.005, 2.062, -8.505], [-4.114, 4.141, -7.352], [-4.099, 8.395, -7.273], [-0.027, -0.053, -7.226], [0.001, 4.202, -7.249], [-0.033, 8.229, -7.331], [-6.202, 4.144, -5.948], [2.104, 4.16, -5.925], [2.033, 8.302, -5.917], [-2.082, 4.155, -5.917], [-2.052, 8.322, -5.903], [-2.077, 10.385, -4.323], [-6.231, 6.231, -4.323], [2.077, 6.231, -4.323], [-2.077, 2.077, -4.323], [-2.077, 6.231, -4.323], [-4.154, 2.077, -2.726], [-4.154, 6.231, -2.726], [-4.154, 10.385, -2.726], [0.0, 2.077, -2.726], [0.0, 6.231, -2.726], [-4.154, 4.154, -1.363], [-4.154, 8.308, -1.363], [0.0, 0.0, -1.363], [0.0, 4.154, -1.363], [0.0, 8.308, -1.363], [-6.231, 4.154, 0.0], [2.077, 4.154, 0.0], [2.077, 8.308, 0.0], [-2.077, 4.154, 0.0], [-2.077, 8.308, 0.0], [-2.077, 10.385, 1.597], [-6.231, 6.231, 1.597], [2.077, 6.231, 1.597], [-2.077, 2.077, 1.597], [-2.077, 6.231, 1.597], [-4.154, 2.077, 3.195], [-4.154, 6.231, 3.195], [-4.154, 10.385, 3.195], [0.0, 2.077, 3.195], [0.0, 6.231, 3.195], [-4.154, 4.154, 4.557], [-4.154, 8.308, 4.557], [0.0, 0.0, 4.557], [0.0, 4.154, 4.557], [0.0, 8.308, 4.557], [-6.252, 4.204, 5.958], [2.085, 4.108, 5.925], [2.068, 8.309, 5.909], [-2.069, 4.138, 5.882], [-2.085, 8.294, 5.935], [2.047, 6.207, 7.458], [-2.053, 2.077, 7.5], [-2.144, 6.187, 7.507], [-2.121, 10.394, 7.506], [-6.197, 6.268, 7.665], [-4.186, 2.061, 9.054], [-0.014, 6.19, 9.07], [-4.245, 10.375, 9.101], [-4.078, 5.634, 9.103], [-0.071, 2.319, 9.17], [-8.241, 4.27, 10.125], [0.022, 8.303, 10.22], [-3.889, 3.534, 11.244], [-3.649, 6.478, 11.315], [-4.373, 9.535, 11.405], [0.045, 5.015, 11.382], [-1.257, 2.616, 11.629], [2.049, 8.556, 11.677], [-6.007, 7.377, 11.726], [-1.991, 8.363, 11.713], [-6.566, 3.842, 11.903], [-2.23, 4.292, 13.701], [-5.072, 5.623, 13.606], [-2.76, 10.074, 13.595], [-0.093, 8.546, 13.613], [0.58, 2.91, 13.722], [2.697, 7.15, 13.773], [-2.628, 6.894, 13.707], [-1.825, 1.616, 14.013], [-5.213, 8.752, 13.725], [-4.586, 2.99, 14.063], [0.248, 5.751, 13.874], [-7.383, 4.383, 14.146], [-1.546, 9.097, 15.759], [-3.548, 5.105, 15.955], [-0.812, 3.697, 15.97], [-6.334, 6.477, 15.972], [1.222, 7.747, 15.814], [-4.289, 10.514, 15.92], [-3.294, 2.206, 16.197], [-3.905, 7.858, 15.764], [-1.141, 6.496, 15.845], [1.662, 5.066, 15.873], [-6.036, 3.576, 16.252], [-0.544, 0.857, 16.262], [0.296, 5.859, 17.999], [-1.621, 2.058, 18.42], [-2.491, 7.264, 18.003], [-4.385, 3.425, 18.392], [-5.249, 8.6, 18.024], [-7.169, 4.804, 18.394], [-2.05, 4.667, 18.181], [0.034, 8.795, 18.208], [-4.82, 6.032, 18.178], [-2.744, 10.127, 18.25], [0.721, 3.265, 18.213], [2.752, 7.385, 18.243], [-0.531, 4.215, 20.413], [1.597, 8.491, 20.605], [-3.314, 5.583, 20.404], [-1.175, 9.866, 20.592], [-6.088, 6.947, 20.417], [-3.945, 11.238, 20.598], [-2.973, 2.82, 20.541], [-0.808, 7.118, 20.203], [-5.745, 4.187, 20.547], [-3.609, 8.469, 20.232], [-0.206, 1.424, 20.556], [1.954, 5.702, 20.233]]}}, {"contact_face": "(001)", "contact_strains_percent": [1.6, 1.6], "area_angstrom2": 86.3, "formula": "As38Ga18In22Ru45Ta36", "electron_barrier_eV": 0.11, "hole_barrier_eV": 0.41, "interface_energy_J_per_m2": 0.75, "rough_electron_barriers_at_the_semiconductors_upper_and_lower_faces_from_the_field_in_its_middle_eV": [0.38, -0.16], "depth_of_the_deepest_atom_whose_bonding_differs_from_the_bulks_angstrom": 4.4, "k_mesh": [4, 4, 1], "largest_force_eV_per_angstrom": 0.06, "relaxation_settled": true, "thickest_mixed_layer_angstrom": 0.0, "contact_atoms": 81, "contact_atoms_over_3.6_angstrom_from_the_semiconductors": 51, "structure_from_the_learned_potential": {"lattice_angstrom": [[4.154, 8.308, 0.0], [-8.308, 4.154, 0.0], [0.108, -3.671, 37.483]], "species": ["Ru", "Ru", "Ru", "Ru", "Ru", "Ru", "Ru", "Ru", "Ru", "Ta", "Ta", "Ta", "Ta", "Ta", "Ta", "Ta", "Ta", "Ta", "Ru", "Ru", "Ru", "Ru", "Ru", "Ru", "Ru", "Ru", "Ru", "As", "As", "In", "In", "In", "As", "As", "In", "In", "As", "As", "As", "As", "As", "In", "Ga", "Ga", "Ga", "Ga", "Ga", "As", "As", "As", "As", "As", "In", "In", "In", "In", "In", "As", "As", "As", "As", "As", "Ga", "Ga", "Ga", "Ga", "Ga", "As", "As", "As", "As", "As", "In", "In", "In", "In", "In", "As", "As", "As", "As", "As", "Ga", "Ga", "Ga", "Ga", "Ga", "As", "As", "As", "As", "As", "In", "In", "In", "In", "In", "As", "As", "In", "Ga", "Ga", "As", "Ga", "As", "Ru", "Ru", "Ru", "Ru", "Ru", "Ru", "Ru", "Ru", "Ru", "Ta", "Ta", "Ta", "Ta", "Ta", "Ta", "Ta", "Ta", "Ta", "Ru", "Ru", "Ru", "Ru", "Ru", "Ru", "Ru", "Ru", "Ru", "Ta", "Ta", "Ta", "Ta", "Ta", "Ta", "Ta", "Ta", "Ta", "Ru", "Ru", "Ru", "Ru", "Ru", "Ru", "Ru", "Ru", "Ru", "Ta", "Ta", "Ta", "Ta", "Ta", "Ta", "Ta", "Ta", "Ta"], "cartesian_positions_angstrom": [[1.314, 5.536, -16.088], [-1.429, 6.892, -16.071], [-0.027, 9.706, -16.038], [-2.826, 11.102, -16.06], [-4.228, 8.304, -16.072], [-2.83, 4.146, -15.891], [-5.611, 5.537, -16.111], [-0.108, 2.768, -15.873], [2.706, 8.315, -15.884], [-2.124, 8.992, -14.455], [2.022, 3.445, -14.432], [0.639, 0.69, -14.382], [-3.534, 6.235, -14.384], [-0.755, 4.848, -14.34], [0.637, 7.607, -14.378], [3.398, 6.231, -14.383], [-4.909, 3.464, -14.36], [-2.15, 2.058, -14.26], [-1.447, 6.977, -12.981], [1.346, 5.524, -12.967], [-0.12, 9.622, -12.954], [-2.851, 11.034, -12.93], [-4.223, 8.34, -12.923], [-2.814, 4.125, -12.828], [-5.607, 5.551, -12.908], [0.038, 2.738, -12.829], [2.722, 8.305, -12.801], [2.042, 3.673, -11.449], [0.637, 0.56, -11.434], [-3.464, 6.294, -11.136], [-0.754, 4.938, -11.054], [-4.945, 3.344, -11.069], [-3.083, 9.534, -10.941], [-0.888, 8.338, -10.957], [-2.11, 1.952, -10.84], [2.015, 6.747, -10.497], [-0.438, 2.109, -8.527], [-4.206, 10.362, -8.846], [-4.041, 2.186, -8.804], [-0.018, 6.152, -8.744], [-3.896, 6.231, -8.55], [-6.354, 6.193, -9.31], [-4.035, 4.079, -7.255], [-4.137, 8.39, -7.321], [-0.016, -0.011, -7.291], [0.018, 4.201, -7.229], [-0.084, 8.33, -7.427], [-6.199, 4.148, -5.962], [2.116, 4.149, -5.928], [2.015, 8.269, -5.98], [-2.032, 4.168, -5.856], [-2.081, 8.335, -5.95], [-2.077, 10.385, -4.323], [-6.231, 6.231, -4.323], [2.077, 6.231, -4.323], [-2.077, 2.077, -4.323], [-2.077, 6.231, -4.323], [-4.154, 2.077, -2.726], [-4.154, 6.231, -2.726], [-4.154, 10.385, -2.726], [0.0, 2.077, -2.726], [0.0, 6.231, -2.726], [-4.154, 4.154, -1.363], [-4.154, 8.308, -1.363], [0.0, 0.0, -1.363], [0.0, 4.154, -1.363], [0.0, 8.308, -1.363], [-6.231, 4.154, 0.0], [2.077, 4.154, 0.0], [2.077, 8.308, 0.0], [-2.077, 4.154, 0.0], [-2.077, 8.308, 0.0], [-2.077, 10.385, 1.597], [-6.231, 6.231, 1.597], [2.077, 6.231, 1.597], [-2.077, 2.077, 1.597], [-2.077, 6.231, 1.597], [-4.154, 2.077, 3.195], [-4.154, 6.231, 3.195], [-4.154, 10.385, 3.195], [0.0, 2.077, 3.195], [0.0, 6.231, 3.195], [-4.154, 4.154, 4.557], [-4.154, 8.308, 4.557], [0.0, 0.0, 4.557], [0.0, 4.154, 4.557], [0.0, 8.308, 4.557], [-6.241, 4.118, 5.867], [2.059, 4.139, 5.99], [2.075, 8.273, 5.934], [-2.053, 4.17, 5.926], [-2.067, 8.352, 6.004], [-6.97, 6.14, 7.366], [2.785, 6.222, 7.465], [-1.712, 2.042, 7.482], [-2.071, 6.257, 7.574], [-2.606, 10.471, 7.544], [-5.428, 5.973, 9.6], [-4.118, 8.084, 9.604], [-3.485, 2.551, 9.654], [-6.389, 3.479, 9.947], [-0.519, 1.302, 10.057], [-0.725, 8.119, 10.046], [-1.949, 5.286, 10.055], [2.188, 6.592, 10.125], [-4.162, 4.681, 11.47], [1.431, 8.71, 11.574], [-4.17, 11.594, 11.611], [-2.71, 7.451, 11.573], [0.093, 6.114, 11.572], [-6.81, 5.995, 11.66], [-1.343, 3.239, 11.587], [-1.31, 10.12, 11.66], [-5.415, 8.815, 11.641], [0.749, 3.923, 12.99], [-3.415, 2.548, 13.0], [-6.193, 3.933, 13.075], [-2.038, 5.322, 12.981], [-3.413, 9.5, 13.092], [-0.654, 1.158, 13.077], [-4.802, 6.703, 13.065], [-0.62, 8.1, 13.098], [2.133, 6.712, 13.123], [-4.096, 4.624, 14.538], [-2.72, 7.388, 14.58], [-4.101, 11.556, 14.782], [0.037, 5.986, 14.592], [1.421, 8.815, 14.772], [-6.879, 6.03, 14.797], [-5.51, 8.755, 14.764], [-1.335, 3.259, 14.596], [-1.318, 10.18, 14.827], [-3.325, 2.794, 16.43], [-0.673, 1.287, 16.405], [-6.073, 3.987, 16.424], [-0.762, 7.907, 16.434], [2.01, 6.679, 16.395], [-3.368, 9.364, 16.415], [-2.037, 5.33, 16.476], [0.535, 4.021, 16.428], [-4.598, 6.584, 16.432], [-4.118, 4.634, 18.369], [-1.309, 3.234, 18.344], [-6.873, 6.021, 18.042], [-1.332, 10.181, 18.05], [1.403, 8.825, 17.843], [-4.128, 11.552, 17.804], [-2.713, 7.437, 18.352], [0.06, 6.024, 18.282], [-5.501, 8.748, 17.837], [-3.388, 2.457, 19.76], [-0.693, 1.002, 19.732], [-6.319, 3.904, 19.727], [-0.514, 8.133, 19.756], [2.227, 6.747, 19.726], [-3.562, 9.591, 19.733], [-2.007, 5.334, 19.785], [0.868, 3.992, 19.757], [-4.843, 6.81, 19.76]]}, "structure_relaxed_in_r2scan": {"lattice_angstrom": [[4.154, 8.308, 0.0], [-8.308, 4.154, 0.0], [0.159, -3.66, 37.462]], "species": ["Ru", "Ru", "Ru", "Ru", "Ru", "Ru", "Ru", "Ru", "Ru", "Ta", "Ta", "Ta", "Ta", "Ta", "Ta", "Ta", "Ta", "Ta", "Ru", "Ru", "Ru", "Ru", "Ru", "Ru", "Ru", "Ru", "Ru", "As", "As", "In", "In", "In", "As", "As", "In", "In", "As", "As", "As", "As", "As", "In", "Ga", "Ga", "Ga", "Ga", "Ga", "As", "As", "As", "As", "As", "In", "In", "In", "In", "In", "As", "As", "As", "As", "As", "Ga", "Ga", "Ga", "Ga", "Ga", "As", "As", "As", "As", "As", "In", "In", "In", "In", "In", "As", "As", "As", "As", "As", "Ga", "Ga", "Ga", "Ga", "Ga", "As", "As", "As", "As", "As", "In", "In", "In", "In", "In", "As", "As", "In", "Ga", "Ga", "As", "Ga", "As", "Ru", "Ru", "Ru", "Ru", "Ru", "Ru", "Ru", "Ru", "Ru", "Ta", "Ta", "Ta", "Ta", "Ta", "Ta", "Ta", "Ta", "Ta", "Ru", "Ru", "Ru", "Ru", "Ru", "Ru", "Ru", "Ru", "Ru", "Ta", "Ta", "Ta", "Ta", "Ta", "Ta", "Ta", "Ta", "Ta", "Ru", "Ru", "Ru", "Ru", "Ru", "Ru", "Ru", "Ru", "Ru", "Ta", "Ta", "Ta", "Ta", "Ta", "Ta", "Ta", "Ta", "Ta"], "cartesian_positions_angstrom": [[1.294, 5.545, -16.106], [-1.448, 6.898, -16.05], [-0.06, 9.704, -16.019], [-2.838, 11.099, -16.04], [-4.248, 8.301, -16.06], [-2.839, 4.142, -15.862], [-5.613, 5.52, -16.072], [-0.113, 2.754, -15.821], [2.696, 8.326, -15.862], [-2.142, 8.993, -14.505], [1.999, 3.451, -14.468], [0.62, 0.686, -14.379], [-3.549, 6.237, -14.4], [-0.766, 4.855, -14.362], [0.625, 7.606, -14.417], [3.377, 6.236, -14.429], [-4.918, 3.465, -14.378], [-2.169, 2.061, -14.266], [-1.471, 7.002, -12.969], [1.331, 5.517, -12.964], [-0.166, 9.616, -12.967], [-2.858, 11.016, -12.927], [-4.212, 8.342, -12.906], [-2.852, 4.151, -12.832], [-5.65, 5.582, -12.839], [0.045, 2.728, -12.767], [2.7, 8.315, -12.798], [2.039, 3.648, -11.468], [0.585, 0.552, -11.434], [-3.47, 6.273, -11.14], [-0.764, 4.95, -11.094], [-4.921, 3.372, -11.105], [-3.039, 9.513, -10.963], [-0.863, 8.368, -10.927], [-2.1, 1.994, -10.872], [1.998, 6.789, -10.534], [-0.421, 2.093, -8.501], [-4.238, 10.36, -8.867], [-4.044, 2.176, -8.82], [-0.002, 6.149, -8.751], [-3.878, 6.248, -8.535], [-6.332, 6.268, -9.286], [-4.044, 4.077, -7.264], [-4.143, 8.408, -7.317], [-0.009, -0.023, -7.284], [0.019, 4.206, -7.225], [-0.1, 8.323, -7.43], [-6.194, 4.148, -5.958], [2.116, 4.149, -5.92], [2.008, 8.269, -5.979], [-2.037, 4.167, -5.86], [-2.087, 8.334, -5.942], [-2.077, 10.385, -4.323], [-6.231, 6.231, -4.323], [2.077, 6.231, -4.323], [-2.077, 2.077, -4.323], [-2.077, 6.231, -4.323], [-4.154, 2.077, -2.726], [-4.154, 6.231, -2.726], [-4.154, 10.385, -2.726], [0.0, 2.077, -2.726], [0.0, 6.231, -2.726], [-4.154, 4.154, -1.363], [-4.154, 8.308, -1.363], [0.0, 0.0, -1.363], [0.0, 4.154, -1.363], [0.0, 8.308, -1.363], [-6.231, 4.154, 0.0], [2.077, 4.154, 0.0], [2.077, 8.308, 0.0], [-2.077, 4.154, 0.0], [-2.077, 8.308, 0.0], [-2.077, 10.385, 1.597], [-6.231, 6.231, 1.597], [2.077, 6.231, 1.597], [-2.077, 2.077, 1.597], [-2.077, 6.231, 1.597], [-4.154, 2.077, 3.195], [-4.154, 6.231, 3.195], [-4.154, 10.385, 3.195], [0.0, 2.077, 3.195], [0.0, 6.231, 3.195], [-4.154, 4.154, 4.557], [-4.154, 8.308, 4.557], [0.0, 0.0, 4.557], [0.0, 4.154, 4.557], [0.0, 8.308, 4.557], [-6.241, 4.169, 5.853], [2.042, 4.142, 6.008], [2.071, 8.26, 5.921], [-2.062, 4.177, 5.893], [-2.064, 8.329, 5.991], [-7.012, 6.146, 7.422], [2.791, 6.233, 7.496], [-1.796, 2.054, 7.472], [-2.125, 6.234, 7.607], [-2.6, 10.474, 7.481], [-5.455, 5.898, 9.627], [-4.142, 7.95, 9.594], [-3.43, 2.535, 9.717], [-6.394, 3.34, 9.931], [-0.492, 1.321, 10.139], [-0.686, 8.167, 10.109], [-1.879, 5.281, 10.07], [2.246, 6.658, 10.169], [-4.146, 4.706, 11.51], [1.491, 8.708, 11.607], [-4.096, 11.62, 11.672], [-2.722, 7.461, 11.59], [0.121, 6.171, 11.548], [-6.761, 6.006, 11.736], [-1.322, 3.241, 11.612], [-1.284, 10.163, 11.724], [-5.373, 8.809, 11.672], [0.777, 3.947, 13.05], [-3.378, 2.572, 13.07], [-6.142, 3.957, 13.164], [-2.009, 5.342, 12.981], [-3.385, 9.501, 13.16], [-0.604, 1.182, 13.152], [-4.771, 6.719, 13.155], [-0.6, 8.112, 13.13], [2.172, 6.712, 13.164], [-4.044, 4.637, 14.574], [-2.677, 7.394, 14.605], [-4.068, 11.57, 14.82], [0.066, 6.007, 14.578], [1.444, 8.82, 14.772], [-6.838, 6.058, 14.866], [-5.478, 8.772, 14.783], [-1.309, 3.281, 14.607], [-1.275, 10.176, 14.854], [-3.269, 2.811, 16.446], [-0.643, 1.303, 16.419], [-6.035, 3.989, 16.449], [-0.735, 7.868, 16.457], [2.044, 6.685, 16.406], [-3.333, 9.378, 16.418], [-2.005, 5.335, 16.436], [0.522, 4.077, 16.435], [-4.527, 6.593, 16.464], [-4.09, 4.642, 18.377], [-1.273, 3.257, 18.372], [-6.848, 6.04, 18.081], [-1.302, 10.177, 18.075], [1.432, 8.835, 17.84], [-4.098, 11.563, 17.824], [-2.659, 7.436, 18.371], [0.076, 6.035, 18.32], [-5.468, 8.755, 17.846], [-3.346, 2.466, 19.756], [-0.712, 0.982, 19.729], [-6.3, 3.9, 19.713], [-0.447, 8.138, 19.763], [2.275, 6.76, 19.758], [-3.566, 9.595, 19.718], [-1.99, 5.339, 19.785], [0.919, 4.034, 19.739], [-4.792, 6.831, 19.757]]}}], "notes_on_the_results": {"notes": ["in cells 1 and 2 the two interfaces together are rich in the semiconductor's anions, as the search could choose among a face's endings and add atoms; a real contact with fewer to draw on could have another barrier", "at electron barriers under 0.17 eV the Fermi level is inside r²SCAN's own conduction band, whose electrons may hold the barrier up", "the search could add or remove atoms at the chemical potentials given, as if from a reservoir, and the interface energy includes what that gained; had the two crystals been their only source, with pure elements left over or the alloy's proportions shifted, the same cells would give 0.93 J/m², or less if those elements reacted in turn", "the learned potential has this contact's own cell up to 4% from r²SCAN's, so its choice of cells, and the strain energy that the interface energy rests on, are less sure", "along (001) this ordered alloy is a stack of pure planes, and the search tried only three of each face's four endings, so which parent compound's layer meets the contact, and a surplus of up to a plane, may come from that limit or from only a slight preference", "the calculated gap is 0.2 to 0.4 eV narrower than the measured one"]}, "run_times": ["structure search with the learned potential PET-MAD, 10 runs (98 to 194 atoms): 351 to 897 s each on 16 vCPUs (AMD EPYC, Intel Xeon).", "r²SCAN relaxation in our DFT code (194 atoms): 1,158 s on 60 vCPUs (AMD EPYC).", "r²SCAN single point in our DFT code (194 atoms): 559 s on 60 vCPUs (AMD EPYC).", "r²SCAN relaxation in our DFT code, 3 runs (128 to 159 atoms): 213 to 781 s each on 16 vCPUs (AMD EPYC).", "r²SCAN single point in our DFT code (128 atoms): 265 s on 16 vCPUs (AMD EPYC).", "r²SCAN single point in our DFT code, 2 runs (159 atoms): 212 to 253 s each on 60 vCPUs (AMD EPYC, Intel Xeon)."]}